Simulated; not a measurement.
{"formula": "KAg2Be2F7", "space_group": "R32", "property": "refractive index and optical absorption", "method": {"name": "r²SCAN by independent particles, moved to HSE06's gap, without excitons, local fields, phonons or spin–orbit coupling", "program": "dft", "known_error": "In our tests on 54 crystals with direct gaps over 1.2 eV, it missed the refractive index measured below the gap by 3% on average, while Abbe numbers were about a quarter too high, and absorption near the edge was often only half the measured."}, "notes": ["The onsets rest on HSE06's gap, which is too narrow in such halides, and leave out excitons, which lower a real edge and so take back part of that error. In our tests on five, that gap lay from 1.5 eV under the measured edge of absorption to 0.3 above it.", "The remaining notes are on the crystal's structure and ground state.", "r²SCAN puts Cu's and Ag's filled d levels too high, so such a compound's gap is typically 1 to 2 eV too narrow, and can close."], "caution": "Some of these results are doubtful; see the notes after them.", "values": {"refractive_index_at_long_wavelengths": 1.5, "electronic_permittivity": 2.26, "refractive_index_at_589_nm": 1.52, "refractive_index_at_589_nm_by_polarisation": {"across c": 1.53, "along c": 1.5}, "birefringence_at_long_wavelengths": 0.023, "birefringence_at_589_nm": 0.025, "abbe_number": 52, "onset_of_direct_absorption_at_1_per_μm_eV": 4.97, "onset_above_band_gap_eV": 0.66, "onset_of_direct_absorption_at_10_per_μm_eV": 6.23, "direct_absorption_at_589_nm_per_μm": 0, "efficiency_of_an_ideal_solar_cell_0.5_μm_thick_by_direct_absorption_percent": 0.0}, "structure": {"cell": {"a": 5.045, "c": 22.971}, "sites": [["K", "3a", 0, 0, 0], ["Ag", "6c", 0, 0, 0.1751], ["Be", "6c", 0, 0, 0.4311], ["F", "3b", 0, 0, 0.5], ["F", "18f", 0.0009, 0.2969, 0.4171]], "relaxed_in": "r²SCAN", "starting_structure": "a calculated one from the Alexandria database"}, "ground_state": {"method": "r²SCAN", "program": "dft", "energy_above_hull_meV_per_atom": 56, "magnetic_order": "none"}, "notes_on_the_results": {"notes": ["Every transition is moved up by 1.48 eV, which makes the least direct gap 4.43 eV, as in HSE06. The band gap in HSE06 is 4.31 eV, and without phonons nothing is absorbed between the two.", "The transition across r²SCAN's least direct gap, at Γ, is forbidden or nearly so: its Kane energy 2|p|²/m is under 0.01 eV. No transition at that point up to 3.0 eV higher has a mean Kane energy of 1 eV.", "Direct absorption that is under 1 per μm, but can still matter in a thick piece, begins at the least direct gap of 4.43 eV.", "Some polarisation reaches 1 per μm at 4.93 eV, and at 5.17 eV all of them do, a spread of 0.24 eV. By axis, it is first reached at 4.93 eV across c and 5.17 eV along c.", "Up to 11 eV, the mean ε₂, smoothed by 0.1 eV, has peaks of 0.96 at 7.0 eV and 1.5 at 10.7 eV.", "Spin–orbit coupling, which is left out, narrows the least direct gap by 0.15 eV, and may move the onsets by as much."]}, "run_times": {"this_property": ["HSE06 single point with band energies (12 atoms, 64 k-points, bands at 2 k-points): 27 s on 16 vCPUs (Intel Xeon).", "r²SCAN single point with independent-particle optics (12 atoms, 108 k-points, 87 bands, k·p interpolation between the k-points): 61 s on 4 vCPUs (Intel Xeon).", "r²SCAN single point with independent-particle optics (12 atoms, 108 k-points, 1 k-point for the optics, 20 empty bands): 17 s on 4 vCPUs (Intel Xeon).", "Together these used 12 vCPU-minutes."]}}